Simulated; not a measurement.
{"subject": "a clean grain boundary", "material": "Rh (fcc)", "boundary": "Σ3 (55-1)/(117)[1-10] asymmetric tilt boundary", "method": "Plane-wave PAW DFT in our DFT code, at 0 K, without vibrations or spin–orbit coupling. The cell is a periodic bicrystal of 46 atoms, with two equivalent boundaries about 12 Å apart. r²SCAN relaxed its atoms (to 0.01 eV/Å, from a shaken start in place of the program's test for saddles) and its third vector, with the other two held at r²SCAN's bulk lattice. The boundary's energy is the bicrystal's excess over the perfect crystal, on the same k-points in the plane. The work of separation is the energy to part one boundary into two faces in the same repeat, so it has no plastic work and no larger reconstruction. The faces are as the cut leaves them, and may keep part of the boundary. r²SCAN relaxed the faces on a coarser mesh, and their energy is on the bicrystal's. The values in PBEsol and RPBE are single points on r²SCAN's structures, scaled evenly to each method's own bulk volume. The bicrystal's mesh has 128 k-points, a Gaussian smearing of 0.15 eV is extrapolated to none, and the smooth cutoff's middle is 450 eV in r²SCAN, 450 eV in PBEsol and 450 eV in RPBE. The search for lower electronic states was on for these energies.", "search": "Potentials only proposed the structures. 1,535 trials, many with annealing, varied the grains' slide and the boundary's number of atoms, in repeats of up to 2 coincidence cells. Most ran on the learned potential NEP89, and the learned potential PET-MAD ranked the best. The first two searches, which were independent, ended on the same energy. r²SCAN relaxed 2 candidates, and this is the lowest that ended soundly, or the simplest within 0.003 J/m² plus 0.7% of it. The cut is the weakest that the potential found among 29 flat and wavy ones, with the two weakest compared in r²SCAN.", "lab_check": "This sort missed its lab check, of clean boundaries in metals. The median of three of our higher-energy boundaries stood for a polycrystal. The energies were measured hot, and ours are at 0 K. Works of separation are unchecked.", "our_tests": "These are of samples from all our crystals. Of 62 boundaries searched again, about three times as long and from other seeds, 4 fell by 3 to 5% in energy and no other by over 1%. In 30, grains 1.7 times as thick changed the energy by 1.3% on average (at most 6.5%), and the excess volume by 0.03 Å (10% of its mean). Relaxing 13 again, with no symmetry and the program's own tolerances and test for saddles, left 12 within 0.5%, while one grain of the other transformed. On six, VASP's r²SCAN was within 3% of our DFT code's in the work of separation, and in the energy within 4%, or 0.003 J/m² for a twin of 0.02.", "geometry": {"disorientation_deg": 60.0, "lower_grain's_directions": {"x": "[1-10]", "y": "[-1 -1 -10]"}, "r²SCAN_lattice_constants_A": [3.801, 3.801, 3.801], "in_series": ["the misorientation of the (111) twin, on other planes through [1-10], at 43.3° (the plane's inclination to (111))"]}, "boundary_energy_J_m2": {"r²SCAN": 1.04, "PBEsol": 1.128, "RPBE": 0.925}, "work_of_separation_J_m2": {"r²SCAN": 4.31, "PBEsol": 4.68, "RPBE": 3.42}, "agreement": "The methods agree on the sign of the boundary's energy, and span 20% of r²SCAN's value. The methods agree on the sign of the work of separation, and span 29% of r²SCAN's value.", "r²SCAN_form": {"about": "A bond joins atoms within 3.24 Å. An atom is disturbed if its nearest shells, of twelve or more atoms, lie, as a root mean square, over a tenth of the shortest bond from their places in either grain. A hole's radius is the distance from its middle to the nearest nucleus. Counts are for one boundary.", "excess_volume_A3_per_A2": 0.2, "repeat_in_coincidence_cells": 1, "repeat's_area_A2": 25.8, "the_boundary's_plane_is": "no mirror or glide plane", "disturbed_atoms_per_nm2": 31.0, "net_bonds_missing_per_nm2": 15.5, "bonds_cut_in_separation_per_nm2": 42.7, "shortest_distances_A": {"bicrystal": {"Rh–Rh": 2.58}, "bulk": {"Rh–Rh": 2.69}}, "roomiest_hole's_radius_A": {"bicrystal": 2.03, "bulk": 1.9}}, "r²SCAN_sites": {"about": "The 10 most disturbed of the boundary's unlike sites, and then the bulk's.", "columns": ["element", "height_over_the_boundary_A", "in_each_repeat", "bonds", "shortest_bond_A", "mean_bond_A", "voronoi_volume_A3", "bader_charge_e"], "rows": [["Rh", 1.09, 1, 11, 2.6, 2.71, 14.8, 0.0], ["Rh", 0.3, 1, 12, 2.6, 2.67, 13.4, -0.03], ["Rh", 1.89, 1, 11, 2.58, 2.64, 13.7, -0.01], ["Rh", -0.62, 1, 11, 2.58, 2.67, 14.0, 0.01], ["Rh", -1.27, 1, 11, 2.59, 2.65, 13.6, -0.03], ["Rh", -1.38, 1, 11, 2.68, 2.77, 15.6, -0.01], ["Rh", 0.56, 1, 10, 2.6, 2.7, 15.2, 0.02], ["Rh", -2.74, 1, 11, 2.62, 2.68, 14.2, -0.02], ["Rh", 2.25, 1, 12, 2.64, 2.7, 13.9, 0.02], ["Rh", -3.21, 1, 12, 2.63, 2.71, 14.1, 0.01], ["Rh", "bulk", null, 12, 2.69, 2.69, 13.7, 0.0]]}, "r²SCAN_other_forms": [{"repeat_in_coincidence_cells": 1, "boundary_energy_J_m2": 1.155, "excess_volume_A3_per_A2": 0.14}], "r²SCAN_structure": {"about": "The relaxed bicrystal, in Cartesian Å. One boundary lies at z = 12.44, and the other at about -2.", "cell": [[2.687, 0.0, 0.0], [1.344, 9.596, 0.0], [1.344, 4.052, 24.874]], "atoms": ["Rh 2.69 4.51 0.72", "Rh 2.69 8.36 1.21", "Rh 1.34 2.38 1.68", "Rh 1.34 6.22 2.29", "Rh 4.03 10.00 2.81", "Rh 2.69 4.10 3.32", "Rh 2.69 7.91 3.86", "Rh 1.34 2.08 4.42", "Rh 1.34 5.81 4.91", "Rh 4.03 9.60 5.46", "Rh 2.69 3.78 6.00", "Rh 2.69 7.51 6.49", "Rh 1.34 1.69 7.05", "Rh 1.34 5.49 7.60", "Rh 4.03 9.19 8.11", "Rh 2.69 3.38 8.62", "Rh 2.69 7.22 9.23", "Rh 2.69 10.83 9.70", "Rh 1.34 5.09 10.19", "Rh 4.03 8.93 11.05", "Rh 2.69 2.94 11.17", "Rh 2.69 6.74 11.82", "Rh 1.34 4.56 12.74", "Rh 2.69 11.26 13.00", "Rh 2.69 8.70 13.53", "Rh 2.69 6.14 14.33", "Rh 2.69 3.39 14.69", "Rh 4.03 10.39 15.16", "Rh 4.03 7.83 15.77", "Rh 1.34 5.09 16.32", "Rh 2.69 12.06 16.81", "Rh 2.69 9.50 17.36", "Rh 2.69 6.82 17.89", "Rh 2.69 4.15 18.42", "Rh 4.03 11.18 18.98", "Rh 4.03 8.55 19.46", "Rh 4.03 5.81 20.01", "Rh 2.69 12.86 20.62", "Rh 2.69 10.26 21.10", "Rh 2.69 7.51 21.46", "Rh 2.69 4.95 22.25", "Rh 4.03 11.99 22.79", "Rh 4.03 9.09 23.05", "Rh 2.69 6.91 23.97", "Rh 2.69 10.71 24.62", "Rh 4.03 4.72 24.73"]}, "notes_on_the_results": {"doubts": ["In r²SCAN the cleaved cell is spin-polarised."]}, "run_times": ["search for the boundary's low forms, on the learned potential NEP89 (in LAMMPS) and the learned potential PET-MAD, 2 runs: 353 to 421 s each on 16 vCPUs (AMD EPYC).", "r²SCAN relaxation of the bulk, in our DFT code (1 atoms): 15 s on 16 vCPUs (AMD EPYC).", "r²SCAN relaxation of one form of the boundary, with single points of it and of the perfect crystal, in our DFT code, 2 runs (46 atoms): 119 to 174 s each on 16 vCPUs (AMD EPYC).", "r²SCAN single points of the bicrystal and the perfect crystal, in our DFT code, 2 runs (46 atoms): 818 to 1,333 s each on 16 vCPUs (AMD EPYC).", "search for the weakest cut, on the learned potential PET-MAD (46 atoms): 42 s on 16 vCPUs (Intel Xeon).", "r²SCAN relaxation and single point of the cleaved cell, in our DFT code, 2 runs (46 atoms): 945 to 2,563 s each on 16 vCPUs (AMD EPYC).", "PBEsol relaxation of the bulk, in our DFT code (1 atoms): 12 s on 16 vCPUs (AMD EPYC).", "PBEsol single points of the bicrystal and the perfect crystal, in our DFT code (46 atoms): 621 s on 16 vCPUs (AMD EPYC).", "PBEsol single point of the cleaved cell, in our DFT code (46 atoms): 236 s on 16 vCPUs (AMD EPYC).", "RPBE relaxation of the bulk, in our DFT code (1 atoms): 13 s on 16 vCPUs (AMD EPYC).", "RPBE single points of the bicrystal and the perfect crystal, in our DFT code (46 atoms): 809 s on 16 vCPUs (AMD EPYC).", "RPBE single point of the cleaved cell, in our DFT code (46 atoms): 227 s on 16 vCPUs (AMD EPYC)."]}